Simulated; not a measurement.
{"formula": "CaYPtGa", "space_group": "Amm2", "property": "orbital make-up of the electronic states", "method": {"name": "r²SCAN, with Löwdin's projections of the states", "program": "our DFT code", "known_error": "In our tests on 61 crystals, our DFT code and VASP agreed within 0.05 eV on a centre and 1 point on a share nine times in ten, but another choice of orbitals often changes a share by 10 to 60% of itself, and typically moves a centre by 0.1 eV, or by 0.3 for an early metal's d and 0.7 for a metal's p."}, "notes": ["Our DFT code projects the states on free atoms' orbitals, made orthogonal by Löwdin's method, and our own script averages over energy, so counts and shares are approximate.", "A shell's centre is the mean energy of the middle 80% of its filled states, over all its element's atoms, and its marks are the means around their 10% and 90% points. Its count includes its share of the bonds, so a formally empty shell has one too.", "Energies are from the Fermi level, and states are counted down to −12 eV, or −17 for Y 4d, Ga 4s and Ga 4p. A shell may have gaps between its marks, so its centre is a mean and needn't be a level. Weight in a distant band can pull a mark far out, and the centre too.", "Densities of states are of both spins, and are converged to about 5%, except beside narrow peaks and in dips. Those at the Fermi level are averaged over about 0.1 eV, so beside a steep edge they take in its tail.", "The rest of the states lies in shells that aren't named, such as most elements' outer s, or in no orbital, as between the atoms. Most metals' empty p shells aren't projected on, so their neighbours' counts and shares take in part of that weight.", "The empty d shell of Ca is projected on for the shares, and not for the counts.", "The d shells of Ca and Y are wide enough to take in part of the neighbours' states, so their weight in the filled states and at the Fermi level can be too high.", "These states are calculated without spin–orbit coupling, which would split Pt 5d."], "structure": {"cell": {"a": 4.102, "b": 4.015, "c": 11.468}, "sites": [["Ca", "2a", 0, 0, 0], ["Y", "2b", 0.5, 0, 0.2907], ["Pt", "2a", 0, 0, 0.7276], ["Ga", "2b", 0.5, 0, 0.5838]], "relaxed_in": "r²SCAN", "starting_structure": "a calculated one from the Alexandria database"}, "values": {"filled_shells": {"Y 4d": {"electrons_per_atom": 2.0, "centre_eV": -2.27, "lower_mark_eV": -5.1, "upper_mark_eV": -0.2}, "Pt 5d": {"electrons_per_atom": 9.1, "centre_eV": -3.46, "lower_mark_eV": -4.2, "upper_mark_eV": -2.5}, "Ga 4s": {"electrons_per_atom": 1.5, "centre_eV": -6.29, "lower_mark_eV": -7.8, "upper_mark_eV": -2.2}, "Ga 4p": {"electrons_per_atom": 2.7, "centre_eV": -2.06, "lower_mark_eV": -4.5, "upper_mark_eV": -0.3}}, "states_at_the_fermi_level_per_eV_per_atom": 0.66, "mean_states_per_eV_per_atom_in_ranges_from_the_fermi_level": {"−1.5 to 0 eV": 0.55, "−0.3 to 0 eV": 0.67, "0 to 0.3 eV": 0.73, "0 to 1.5 eV": 0.72}, "shares_at_the_fermi_level_percent": {"Ga 4p": 34, "Y 4d": 28, "Ca 3d": 14, "Pt 5d": 7, "Ga 4s": 1, "the rest": 15}, "states_at_the_fermi_level_per_eV_per_atom_of_its_element": {"Ca 3d": 0.37, "Y 4d": 0.75, "Pt 5d": 0.2, "Ga 4s": 0.028, "Ga 4p": 0.91}}, "ground_state": {"method": "r²SCAN", "program": "our DFT code", "energy_above_hull_meV_per_atom": 70, "magnetic_order": "none"}, "notes_on_the_results": {"notes": ["Within 1.5 eV of the Fermi level the density of states, per eV and atom and averaged over about 0.1 eV, is highest (0.94) at the upper end of that range. Within 1.5 eV of the Fermi level it is lowest (0.35) at the lower end of that range."]}, "run_times": {"this_property": ["Our DFT code, r²SCAN single point with density of states, 2 runs (4 atoms, 9×9×9 k-mesh, 4,624-point k-mesh for the density of states): 22 s each on 16 vCPUs (AMD EPYC).", "Of these, the runs added for the analysis of the shells (methods run: r²SCAN) used 5.9 vCPU-minutes.", "Of these, the runs added for the analysis of the Fermi level (methods run: r²SCAN) used 5.9 vCPU-minutes.", "A calculation may also rest on runs that weren't added for it."]}}